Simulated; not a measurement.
{"formula": "Nb6InSn", "space_group": "Amm2", "property": "Mössbauer parameters", "of": {"nucleus": "119Sn"}, "method": {"name": "r²SCAN", "program": "dft", "known_error": "In our tests its isomer shifts missed 27 measured ones by 0.12 mm/s on average, and its splittings were typically a quarter off, and too large for tin(II)."}, "notes": ["The parameters are for atoms at rest. Velocities are for the γ ray of 23.87 keV. The splitting has the sign of eQVzz, for the excited level's tabulated quadrupole moment Q of −132 mb (Stone, IAEA, INDC(NDS)-0833, 2021).", "The isomer shift is against CaSnO₃ or SnO₂, from the density at the nucleus by a straight line that is fitted to the measured shifts of 27 sites. How well it ranks similar crystals hasn't been tested.", "Spin–orbit coupling is left out, which can move the gradients at and beside In and Sn. In our tests it moved some heavy elements' by next to nothing, and Bi's in Bi₂Se₃ by over half.", "Where the asymmetry is near 1, the signs and Vzz's axis say little."], "values": {"sites": {"Sn": {"isomer_shift_mm_per_s": 1.45, "quadrupole_splitting_mm_per_s": 0.09, "Vzz_1e21_V_per_m2": -0.95, "asymmetry": 0.94, "Vzz_axis": "along a"}}}, "structure": {"cell": {"a": 4.817, "b": 6.348, "c": 9.809}, "sites": [["Nb", "2a", 0, 0, 0], ["Nb", "2b", 0.5, 0, 0.2649], ["Nb", "4d", 0, 0.2452, 0.2372], ["Nb", "4e", 0.5, 0.2475, 0.0292], ["In", "2a", 0, 0, 0.4819], ["Sn", "2b", 0.5, 0, 0.7844]], "relaxed_in": "r²SCAN", "starting_structure": "a calculated one from the Alexandria database"}, "ground_state": {"method": "r²SCAN", "program": "dft", "energy_above_hull_meV_per_atom": 21, "magnetic_order": "none"}, "notes_on_the_results": {"notes": ["By Löwdin's projections, Sn's valence shell holds 1.20 s and 3.02 p electrons, of which the p orbital along the axis of Vzz holds 1.03 electrons, and the two across it 1.00 each on average. These counts move charge from anions to cations, so they compare only between sites with like neighbours, and to about 0.03 electron. In our tests an imbalance of under 0.2 electron followed the gradient poorly. In a few test crystals an s electron was worth about +3.6 mm/s of shift, and a p electron −0.4."]}, "run_times": {"this_property": ["r²SCAN single point with electric field gradients, 2 runs (8 atoms): 12 s (1,280 k-points) and 37 s (2,592 k-points) on 16 vCPUs (Intel Xeon).", "r²SCAN single point (8 atoms, 576 k-points): 60 s on 4 vCPUs (Intel Xeon).", "Together these used 17 vCPU-minutes."]}}